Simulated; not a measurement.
{"formula": "Na3InBi2", "space_group": "P2_1/c", "property": "relaxed structure and formation energy", "method": {"name": "r²SCAN+rVV10", "program": "dft"}, "notes": ["A learned potential took the relaxation's first steps, and DFT finished it. No distortion of lower symmetry was looked for, except any that an order of spins or orbitals brings, so the crystal may be unstable against one.", "The values with spin–orbit coupling rest on a further run, with no atom moved. All the others leave it out.", "The hull is built from a list of measured and predicted phases of these elements, in the same method. Most of those were relaxed by a learned potential and then loosely by DFT, which in a few left the potential's cell as it was.", "Without spin–orbit coupling, which lowers free atoms of Tl, Pb, Bi and Po, the cohesive energy is too high.", "A label such as Na1 counts that element's sites, in the structure's order.", "The formation energy is relative to bcc Na, fcc In and rhombohedral Bi.", "Our list of phases has no other structure of this formula, so none was compared.", "Its band edges weren't searched for again with spin–orbit coupling, so its gap with that may be too wide. Its two gaps alone don't show whether spin–orbit coupling has inverted the bands."], "caution": "Some of these results are doubtful; see the notes after them.", "values": {"formation_energy_eV_per_atom": -0.423, "energy_above_hull_meV_per_atom": 0, "cohesive_energy_eV_per_atom": 2.28, "band_gap_eV": 0.0, "states_at_fermi_level_per_eV_per_atom": 0.003, "unenhanced_sommerfeld_coefficient_mJ_per_K2_per_mol_of_atoms": 0.006, "density_g_per_cm3": 5.61, "volume_Å3_per_atom": 29.66, "magnetic_order": "none", "formation_energy_with_spin_orbit_eV_per_atom": -0.42, "band_gap_with_spin_orbit_eV": 0.12, "dimensions_of_bonding": 3, "is_polar": false, "nearest_neighbours_Å": {"In–Bi": 2.95, "Na–Bi": 3.08}, "neighbours": {"Na1": "5 Bi at 3.31 to 3.63 Å, 8 Na at 3.58 to 4.29 Å and 2 In at 3.60 and 3.74 Å", "Na2 and Na5": "4 Bi at 3.09 to 3.19 Å, 2 In at 3.51 to 3.61 Å and 6 Na at 3.58 to 3.94 Å", "Na3": "5 Bi at 3.29 to 3.71 Å, 3 In (1 at 3.49, 1 at 3.57 and 1 at 3.82 Å) and 7 Na at 3.66 to 4.19 Å [1 more Bi at 4.40 Å]", "Na4": "5 Bi at 3.32 to 3.58 Å, 4 Na at 3.62 to 3.75 Å and 2 In at 3.75 and 3.76 Å", "Na6": "5 Bi at 3.23 to 3.53 Å, 4 In at 3.51 to 3.75 Å and 3 Na (1 at 3.65, 1 at 3.87 and 1 at 3.95 Å)", "Na7": "5 Bi (4 at 3.28 to 3.37 and 1 at 3.81 Å), 5 Na at 3.61 to 3.95 Å and 3 In (1 at 3.69, 1 at 3.85 and 1 at 3.86 Å)", "Na8": "4 Bi at 3.08 to 3.21 Å, 7 Na at 3.55 to 3.87 Å and 1 In at 3.56 Å", "Na9": "5 Bi at 3.18 to 3.48 Å, 4 Na at 3.55 to 4.03 Å and 4 In at 3.58 to 4.00 Å", "In1": "4 Bi at 2.95 to 3.00 Å, 7 Na at 3.51 to 3.82 Å and 1 In at 3.74 Å", "In2": "4 Bi at 2.96 to 3.02 Å and 8 Na at 3.49 to 3.86 Å", "In3": "4 Bi at 2.96 to 3.05 Å and 8 Na at 3.51 to 4.00 Å", "Bi1": "2 In at 2.96 and 3.00 Å and 7 Na at 3.11 to 3.71 Å [1 more Na at 4.37 Å]", "Bi2, Bi3, Bi4 and Bi5": "2 In at 2.95 to 3.03 Å and 7 Na at 3.08 to 3.81 Å [more Na from 4.32 Å]", "Bi6": "2 In at 2.99 and 3.05 Å and 7 Na at 3.13 to 3.44 Å"}, "lowest_mixture_of_other_formulas": [{"formula": "NaInBi", "space_group": "C2/m", "share_of_atoms": 0.5, "formation_energy_eV_per_atom": -0.289, "structure_is_by_analogy": true}, {"formula": "Na3Bi", "space_group": "P6_3/mmc", "share_of_atoms": 0.333, "formation_energy_eV_per_atom": -0.495, "structure_is_from": "the Materials Project"}, {"formula": "NaBi", "space_group": "P4/mmm", "share_of_atoms": 0.167, "formation_energy_eV_per_atom": -0.387, "structure_is_from": "the Materials Project"}], "energy_above_that_mixture_meV_per_atom": -49}, "measured": ["Measured at an unlisted temperature: a = 18.841 Å, b = 9.235 Å, c = 12.661 Å and β = 98.67° (Journal of Solid State Chemistry 163, 436, 2001; COD 1535314). The relaxed volume is 1.9% smaller. In the measured cell, the relaxed fractional coordinates put every atom within 0.09 Å of its measured place.", "Measured: volume 30.25 Å³/atom (diffraction)."], "structure": {"cell": {"a": 18.706, "b": 9.192, "c": 12.569, "beta": 98.81}, "sites": [["Na", "4e", 0.05, 0.1863, 0.0836], ["Na", "4e", 0.0713, 0.0667, 0.8061], ["Na", "4e", 0.119, 0.6816, 0.7677], ["Na", "4e", 0.219, 0.1783, 0.4252], ["Na", "4e", 0.2376, 0.0652, 0.1465], ["Na", "4e", 0.285, 0.6854, 0.1093], ["Na", "4e", 0.3889, 0.1512, 0.7554], ["Na", "4e", 0.4096, 0.0753, 0.48], ["Na", "4e", 0.4486, 0.6762, 0.4302], ["In", "4e", 0.094, 0.5638, 0.0508], ["In", "4e", 0.2515, 0.5763, 0.385], ["In", "4e", 0.417, 0.5617, 0.7172], ["Bi", "4e", 0.0425, 0.1086, 0.355], ["Bi", "4e", 0.1243, 0.6308, 0.5017], ["Bi", "4e", 0.2094, 0.1032, 0.6879], ["Bi", "4e", 0.2958, 0.6202, 0.8464], ["Bi", "4e", 0.3678, 0.0953, 0.0131], ["Bi", "4e", 0.4688, 0.6342, 0.1691]], "relaxed_in": "r²SCAN+rVV10", "before_relaxation": {"source": "a measured one from the Crystallography Open Database", "space_group": "P2_1/c", "cell": {"a": 18.841, "b": 9.235, "c": 12.661, "beta": 98.67}, "sites": [["Na", "4e", 0.05, 0.19, 0.0859], ["Na", "4e", 0.0697, 0.074, 0.8083], ["Na", "4e", 0.1195, 0.687, 0.7658], ["Na", "4e", 0.2184, 0.173, 0.4253], ["Na", "4e", 0.2378, 0.0691, 0.1491], ["Na", "4e", 0.2856, 0.682, 0.1099], ["Na", "4e", 0.3878, 0.154, 0.7579], ["Na", "4e", 0.4089, 0.072, 0.4792], ["Na", "4e", 0.4481, 0.679, 0.4277], ["In", "4e", 0.0935, 0.5662, 0.0506], ["In", "4e", 0.2518, 0.5769, 0.3863], ["In", "4e", 0.4174, 0.5653, 0.7164], ["Bi", "4e", 0.0425, 0.1025, 0.3555], ["Bi", "4e", 0.1243, 0.6282, 0.5028], ["Bi", "4e", 0.2076, 0.0995, 0.6885], ["Bi", "4e", 0.296, 0.6218, 0.8463], ["Bi", "4e", 0.3661, 0.0951, 0.0143], ["Bi", "4e", 0.4696, 0.632, 0.171]]}}, "notes_on_the_results": {"notes": ["The states at the Fermi level are averaged over about 0.1 eV. The mesh of k-points doesn't resolve so few, so they and the Sommerfeld coefficient are only rough.", "The relaxed crystal is itself among the listed phases, one from the Materials Project, and the Materials Project or the COD lists a sample in its space group.", "No moments survive from a start with parallel spins.", "Any gap is under 0.05 eV, as the valence and conduction bands touch or nearly do. They are at most 0.01 eV apart.", "Its bands, in r²SCAN+rVV10, touch or overlap only slightly, and that functional can close a real gap."], "on_the_method": {"known_error": "On compounds with a large volume per atom in our tests, it missed measured formation enthalpies by 0.06 eV per atom and volumes by 1.7% on average. Its competing phases and elements may have used any of our builds. Put on one zero, their energies agreed within 0.13 meV per atom in nine of ten, but about one magnetic run in fifty ended in another state."}}, "run_times": {"relaxation_and_ground_state": ["The learned potential PET-MAD, first guess at the structure, which DFT may not use (72 atoms): 12 s on 4 vCPUs (AMD EPYC).", "r²SCAN+rVV10 single point, 3 runs (72 atoms): from 27 s (18 k-points, light settings) to 1.7 min (18 k-points, spin-polarised, light settings) on 16 vCPUs, summing to 2.7 min.", "r²SCAN+rVV10 single point (72 atoms, 50 k-points): 6 s on one H100 GPU.", "r²SCAN+rVV10 relaxation (72 atoms, 18 k-points, 5 steps): 54 s on 16 vCPUs (AMD EPYC).", "r²SCAN+rVV10 single point with band energies, 3 runs (72 atoms, 32 k-points): from 94 s (bands at 19 k-points) to 3.5 min (bands at 31 k-points) on 16 vCPUs, summing to 7.3 min.", "r²SCAN+rVV10 single point with density of states (72 atoms, 12 k-points, 96-point k-mesh for the density of states): 7.5 min on 16 vCPUs (Intel Xeon).", "r²SCAN+rVV10+SOC single point with density of states (72 atoms, 12 k-points, 96-point k-mesh for the density of states): 65 min on 32 vCPUs (AMD EPYC).", "r²SCAN+rVV10+SOC single point with band energies (72 atoms, 12 k-points, bands at 14 k-points): 9 s on one H100 GPU.", "Together these used 40 vCPU-hours and 15 s of an H100."]}}